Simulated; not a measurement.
{"formula": "Na2PtF6", "space_group": "P321", "property": "band gap", "method": {"name": "HSE06, without phonons or spin–orbit coupling, but for the values that name the coupling", "program": "dft", "known_error": "We have no test on such crystals, and in our tests on nine compounds of Pd, Pt or Ir without moments, none an oxide, fluoride or chloride, HSE06 missed the measured gap by 0.3 eV on average, either way."}, "notes": ["If this gap lies between the filled and the empty d levels of Pt, excitations within that shell can absorb light far below it.", "The change that spin–orbit coupling makes to the gap is from HSE06 made self-consistent with it."], "structure": {"cell": {"a": 9.301, "c": 5.11}, "sites": [["Na", "3e", 0.3676, 0, 0], ["Na", "3f", 0.7014, 0, 0.5], ["Pt", "1a", 0, 0, 0], ["Pt", "2d", "1/3", "2/3", 0.4967], ["F", "6g", 0.095, 0.2016, 0.2086], ["F", "6g", 0.1348, 0.5849, 0.2821], ["F", "6g", 0.2208, 0.4671, 0.7107]], "relaxed_in": "r²SCAN", "starting_structure": "a calculated one from the Materials Project"}, "values": {"band_gap_eV": 5.03, "gap_type": "indirect, but nearly direct", "valence_top_at": "A", "conduction_bottom_at": "H", "least_direct_gap_eV": 5.06, "least_direct_gap_at": "A", "band_gap_with_spin_orbit_eV": 4.82, "gap_type_with_spin_orbit": "direct, or nearly so", "least_direct_gap_with_spin_orbit_eV": 4.82}, "ground_state": {"method": "r²SCAN", "program": "dft", "energy_above_hull_meV_per_atom": 0, "band_gap_eV": 3.32, "band_gap_with_spin_orbit_eV": 3.11, "magnetic_order": "none"}, "run_times": {"this_property": ["HSE06 single point with band energies, 2 runs (27 atoms, 16 k-points): 49 s (bands at 2 k-points) and 60 s (bands at 3 k-points) on 16 vCPUs (AMD EPYC).", "HSE06+SOC single point with band energies (27 atoms, 16 k-points, bands at 2 k-points): 4.8 min on 32 vCPUs (AMD EPYC).", "Together these used 3.1 vCPU-hours."]}}